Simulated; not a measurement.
{"formula": "TlCuPtCl6", "space_group": "P312", "property": "effective masses", "method": {"name": "r²SCAN+rVV10 without spin–orbit coupling or phonons, as the bare bands' conductivity masses, averaged over each edge's carriers at 300 K", "program": "The DFT code and BoltzTraP2 26.3.1"}, "notes": ["A carrier's mass is the harmonic mean over directions.", "The distance to the next band is the least at one k-point, among the states within 0.1 eV of the edge.", "Spin–orbit coupling on its heavy atoms can change the masses markedly.", "Coordinates of k are in the reciprocal axes of the conventional cell.", "The remaining notes are on the crystal's structure and ground state.", "r²SCAN binds monovalent Cu in halides too weakly against divalent Cu and the metal, by 0.3 to 0.5 eV for each Cu atom in our tests against measurement. So it makes the real CuCl, CuBr and CuI unstable, and halides with less Cu too stable.", "r²SCAN+rVV10 puts Cu's and Ag's filled d levels too high, so such a compound's gap is typically 1 to 2 eV too narrow, and can close."], "caution": "Some of these results are doubtful; see the notes after them.", "values": {"electron_mass_mₑ": 1.4, "electron_masses_by_direction_mₑ": {"in the ab plane": 1.5, "along c": 1.3}, "electron_density_of_states_mass_mₑ": 2.0, "effective_density_of_conduction_states_at_300_K_per_cm3": 6.9e+19, "conduction_bottom_at": "near k = (0.67, −0.33, 0.38)", "distance_to_the_next_conduction_band_eV": 0.42, "hole_mass_mₑ": 5.1, "hole_masses_by_direction_mₑ": {"in the ab plane": 5.8, "along c": 4.1}, "hole_density_of_states_mass_mₑ": 6.1, "effective_density_of_valence_states_at_300_K_per_cm3": 3.8e+20, "valence_top_at": "near k = (0.67, −0.33, 0.24)", "distance_to_the_next_valence_band_eV": 0.05}, "structure": {"cell": {"a": 6.32, "c": 6.83}, "sites": [["Tl", "1a", 0, 0, 0], ["Cu", "1d", "1/3", "2/3", 0.5], ["Pt", "1f", "2/3", "1/3", 0.5], ["Cl", "6l", 0.3738, 0.0173, 0.6953]], "relaxed_in": "r²SCAN+rVV10", "starting_structure": "a calculated one from the Alexandria database"}, "ground_state": {"method": "r²SCAN+rVV10", "program": "dft", "energy_above_hull_meV_per_atom": 110, "magnetic_order": "none"}, "notes_on_the_results": {"notes": ["The gap of these bands, 0.10 eV, is well under HSE06's with spin–orbit coupling, 1.08, so their edges may be other states than the real ones, or have other shapes."], "on_the_method": {"known_error": "We have no test on bands as narrow as its holes', whose masses depend strongly on the functional, and whose real carriers often hop as small polarons."}}, "run_times": {"this_property": ["r²SCAN+rVV10 single point with band energies, 3 runs (9 atoms, 5×5×5 k-mesh): from 14 s (bands at 1 k-point) to 22 s (bands at 52 k-points) on 4 vCPUs (Intel Xeon), summing to 58 s.", "r²SCAN+rVV10 single point with band energies, 3 runs (9 atoms, 5×5×5 k-mesh): from 17 s (bands at 210 k-points) to 34 s (bands at 320 k-points) on 16 vCPUs (Intel Xeon), summing to 80 s.", "BoltzTraP2, band interpolation and Boltzmann transport (9 atoms, 4 bands, 282 irreducible k-points): 5 s on 4 vCPUs (AMD EPYC).", "Together these used 26 vCPU-minutes."]}}